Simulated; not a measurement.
{"formula": "CoNi9Zn2", "space_group": "P4/mmm", "property": "magnetic ground state among collinear orders", "method": {"name": "r²SCAN", "program": "dft", "known_error": "On metals of V to Ni other than oxides and halides in our tests, it told rightly whether a magnet has a net moment or is an antiferromagnet in 82 of 96, made strong magnets' net moments 14% too large on average, and gave moments to 13 of 22 that have no magnetic order. Its competing phases and elements may have used any of our builds. Put on one zero, their energies agreed within 0.13 meV per atom in nine of ten, but about one magnetic run in fifty ended in another state."}, "notes": ["The moments are spins alone, and a site's is that within a sphere whose radius is about 0.4 of its atom's shortest bond.", "A label such as Ni1 counts that element's sites, in the structure's order.", "Moments that are too large can reverse the polarisation's sign, as they do in iron.", "r²SCAN puts the magnetic metals Cr, Fe and Co too low in energy beside many of their compounds, so one that has been made can seem unstable, most of all where that element is among its competing phases.", "In our tests r²SCAN made most magnetic metals' net moments too large, a few by over half. A weak moment can be several times too large, and even a large one may not be real."], "caution": "Some of these results are doubtful; see the notes after them.", "structure": {"cell": {"a": 3.514, "c": 10.574}, "sites": [["Co", "1a", 0, 0, 0], ["Ni", "1c", 0.5, 0.5, 0], ["Ni", "2e", 0, 0.5, 0.5], ["Ni", "2h", 0.5, 0.5, 0.3315], ["Ni", "4i", 0, 0.5, 0.1612], ["Zn", "2g", 0, 0, 0.3325]], "relaxed_in": "r²SCAN", "starting_structure": "a calculated one from the Alexandria database"}, "values": {"magnetic_order": "ferromagnetic", "kind_of_order_is_decided_in_this_method": true, "net_moment_μB_per_formula_unit": 7.12, "magnetisation_T": 0.64, "site_moments_μB": {"Co": 2.15, "Ni1": 0.78, "Ni2": 0.51, "Ni3": 0.52, "Ni4": 0.71, "Zn": -0.03}, "spin_polarisation_at_fermi_level_percent": -52, "list_of_orders": [{"order": "parallel spins", "energy_meV_per_magnetic_atom": 0}, {"order": "spins opposed in none of the Co–Ni4 pairs at 2.45 Å, none of the Co–Co pairs at 3.51 Å and all of the Ni4–Ni4 pairs at 7.17 Å", "energy_meV_per_magnetic_atom": 14.5}, {"order": "parallel spins on Co and Ni1 with Ni2 opposed", "energy_meV_per_magnetic_atom": 31}]}, "ground_state": {"method": "r²SCAN", "program": "dft", "energy_above_hull_meV_per_atom": 11}, "notes_on_the_results": {"notes": ["By their coarse meshes of k-points, the list's energies can be several meV off.", "The polarisation is averaged over about 0.1 eV, and is negative since it favours the minority spin.", "This is the lowest state found from 13 collinear starts. The list's distances and energies, per Co or Ni atom, are from rougher runs with fewer k-points, on the structure relaxed from parallel spins. With the two compared states relaxed and with the full k-points, the best other state lies 13.2 meV per Co or Ni atom higher. The list leaves out further states, from +32 up."]}}